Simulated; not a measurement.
{"formula": "Ba2CeF8", "space_group": "C2/m", "property": "relaxed structure and formation energy", "method": {"name": "r²SCAN", "program": "dft", "known_error": "On oxides and halides in our tests, it missed measured formation enthalpies by 0.07 eV per atom and volumes by 1% on average. Its competing phases and elements may have used any of our builds. Put on one zero, their energies agreed within 0.13 meV per atom in nine of ten, but about one magnetic run in fifty ended in another state."}, "notes": ["A learned potential took the relaxation's first steps, and DFT finished it. No distortion of lower symmetry was looked for, except any that an order of spins or orbitals brings, so the crystal may be unstable against one.", "The hull is built from a list of measured and predicted phases of these elements, in the same method. Most of those were relaxed by a learned potential and then loosely by DFT, which in a few left the potential's cell as it was.", "A label such as F1 counts that element's sites, in the structure's order.", "The formation energy is relative to bcc Ba, fcc Ce and F₂ molecules.", "Our list of phases has no other structure of this formula, so none was compared.", "The gap of a halide in r²SCAN is typically 25 to 35% too narrow, by our tests."], "values": {"formation_energy_eV_per_atom": -4.126, "energy_above_hull_meV_per_atom": 22, "cohesive_energy_eV_per_atom": 5.5, "band_gap_eV": 2.27, "gap_is_direct": true, "least_direct_gap_eV": 2.27, "density_g_per_cm3": 5.48, "volume_Å3_per_atom": 15.61, "magnetic_order": "none", "dimensions_of_bonding": 3, "is_polar": false, "nearest_neighbours_Å": {"Ce–F": 2.16, "Ba–F": 2.63}, "neighbours": {"Ba": "11 F at 2.63 to 3.21 Å [1 more F at 3.70 Å]", "Ce": "8 F (2 at 2.16, 2 at 2.18 and 4 at 2.45 Å) [distorted CeF₈ cube]", "F1": "1 Ce at 2.16 Å and 2 Ba at 2.72 Å", "F2": "1 Ce at 2.18 Å and 3 Ba (2 at 2.73 and 1 at 3.06 Å)", "F3": "4 Ba (2 at 2.63, 1 at 2.68 and 1 at 3.05 Å)", "F4": "2 Ce at 2.45 Å (120° apart) and 2 Ba at 2.78 and 3.21 Å"}, "lowest_mixture_of_other_formulas": [{"formula": "Ba3CeF10", "space_group": "Cmcm", "share_of_atoms": 0.636, "formation_energy_eV_per_atom": -4.163, "structure_is_by_analogy": true}, {"formula": "BaCeF6", "space_group": "P-1", "share_of_atoms": 0.364, "formation_energy_eV_per_atom": -4.121, "structure_is_by_analogy": true}], "energy_above_that_mixture_meV_per_atom": 22}, "structure": {"cell": {"a": 15.439, "b": 4.235, "c": 5.575, "beta": 109.59}, "sites": [["Ba", "4i", 0.3249, 0, 0.3175], ["Ce", "2a", 0, 0, 0], ["F", "4i", 0.0949, 0, 0.3864], ["F", "4i", 0.1304, 0, 0.928], ["F", "4i", 0.2809, 0, 0.7425], ["F", "4i", 0.4876, 0, 0.2059]], "relaxed_in": "r²SCAN", "before_relaxation": {"source": "a calculated one from the Alexandria database", "space_group": "C2/m", "cell": {"a": 16.212, "b": 4.245, "c": 5.581, "beta": 108.06}, "sites": [["Ba", "4i", 0.3287, 0, 0.3223], ["Ce", "2a", 0, 0, 0], ["F", "4i", 0.0904, 0, 0.3824], ["F", "4i", 0.1254, 0, 0.9279], ["F", "4i", 0.2731, 0, 0.737], ["F", "4i", 0.4856, 0, 0.2039]]}}, "notes_on_the_results": {"notes": ["Through its 11 F, Ba shares faces with 4 Ba, edges with 3 Ba and 4 Ce, and corners with 2 Ba and 1 Ce. Through its 8 F, Ce shares edges with 8 Ba and 2 Ce, and corners with 2 Ba.", "The relaxed crystal is itself among the listed phases, one from Alexandria.", "No moments survive from a start with parallel spins.", "The band gap is direct, at the zone-boundary point k = (0.5, 0.5, −0.5). The valence bands are as high at a point near k = (0.42, 0.4, 0.42), to within 0.01 eV. The conduction bands are as low at the zone-boundary point k = (0.5, 0.5, 0), to within 0.01 eV. Here k is in the reciprocal axes of the conventional cell."]}, "run_times": {"relaxation_and_ground_state": ["The learned potential PET-MAD, first guess at the structure, which DFT may not use (11 atoms): 15 s on 4 vCPUs (AMD EPYC).", "r²SCAN single point, 2 runs (11 atoms): 11 s (48 k-points, spin-polarised) and 16 s (243 k-points) on 4 vCPUs (Intel Xeon).", "r²SCAN relaxation (11 atoms, 48 k-points, 6 steps): 18 s on 4 vCPUs (Intel Xeon).", "r²SCAN single point with band energies (11 atoms, 48 k-points, bands at 112 k-points): 11 s on 16 vCPUs (Intel Xeon).", "r²SCAN single point with band energies (11 atoms, 48 k-points, bands at 59 k-points): 13 s on 4 vCPUs (Intel Xeon).", "Together these used 7.8 vCPU-minutes."]}}